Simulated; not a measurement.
{"formula": "Tl4Pm3YS8", "space_group": "R-3m", "property": "effective masses", "method": {"name": "r²SCAN+rVV10 without spin–orbit coupling or phonons, as the bare bands' conductivity masses, averaged over each edge's carriers at 300 K", "program": "Our DFT code and BoltzTraP2 26.3.1", "known_error": "We have no test with 4f electrons in the core, and in our tests against HSE06 with spin–orbit coupling, r²SCAN's mean masses were 8% off for the electrons of 12 semiconductors and 13% off for the holes of nine, which were mostly too light."}, "notes": ["A carrier's mass is the harmonic mean over directions.", "The distance to the next band is the least at one k-point, among the states within 0.1 eV of the edge.", "Real 4f levels, which are left out, can lie within the gap, and then take the place of a band edge.", "The calculated cell is nearly 4 copies of a smaller one. That folds the bands, so the next band can be the same one, brought from another wavevector.", "The remaining notes are on the crystal's structure and ground state.", "Pm is calculated as trivalent, with its 4f electrons held in the core, so their moment and levels are left out. Its PAW file is pslibrary's, regenerated with an added f projector that was set by agreement with VASP.", "The gap in r²SCAN+rVV10 is typically 20 to 30% too narrow, by our tests.", "The ground state's values with spin–orbit coupling are our DFT code's without it, plus the changes that VASP finds in r²SCAN, since our DFT code can't add it with our PAW files that hold 4f electrons in the core."], "structure": {"cell": {"a": 8.165, "c": 22.326}, "sites": [["Tl", "3a", 0, 0, 0], ["Tl", "9e", 0.5, 0, 0], ["Pm", "9d", 0.5, 0, 0.5], ["Y", "3b", 0, 0, 0.5], ["S", "6c", 0, 0, 0.2356], ["S", "18h", 0.1636, 0.8364, 0.5679]], "relaxed_in": "r²SCAN+rVV10", "starting_structure": "a calculated one from the Alexandria database"}, "values": {"electron_mass_mₑ": 1.1, "electron_masses_by_direction_mₑ": {"in the ab plane": 0.76, "along c": 6.8}, "electron_density_of_states_mass_mₑ": 1.4, "effective_density_of_conduction_states_at_300_K_per_cm3": 4.1e+19, "distance_to_the_next_conduction_band_eV": 0.05, "hole_mass_mₑ": 0.36, "hole_masses_by_direction_mₑ": {"in the ab plane": 0.53, "along c": 0.22}, "hole_density_of_states_mass_mₑ": 0.38, "effective_density_of_valence_states_at_300_K_per_cm3": 5.9e+18, "distance_to_the_next_valence_band_eV": 0.65}, "ground_state": {"method": "r²SCAN+rVV10", "program": "our DFT code", "energy_above_hull_meV_per_atom": 2, "magnetic_order_without_4f_moments": "none"}, "run_times": {"this_property": ["Our DFT code, r²SCAN+rVV10 single point with band energies, 6 runs (16 atoms, 25 k-points): from 4 s (bands at 19 k-points) to 39 s (bands at 320 k-points) on 16 vCPUs, summing to 2.5 min.", "BoltzTraP2, band interpolation and Boltzmann transport (16 atoms, 7 bands, 401 irreducible k-points): 8 s on 4 vCPUs (Intel Xeon).", "Together these used 41 vCPU-minutes."]}}